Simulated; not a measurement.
{"formula": "TiCoIn5", "space_group": "P4/mmm", "property": "magnetic ground state among collinear orders", "method": {"name": "r²SCAN", "program": "dft", "known_error": "On metals of V to Ni other than oxides and halides in our tests, it told rightly whether a magnet has a net moment or is an antiferromagnet in 82 of 96, made strong magnets' net moments 14% too large on average, and gave moments to 13 of 22 that have no magnetic order. Its competing phases and elements may have used any of our builds. Put on one zero, their energies agreed within 0.13 meV per atom in nine of ten, but about one magnetic run in fifty ended in another state."}, "notes": ["The moments are spins alone, and a site's is that within a sphere whose radius is about 0.4 of its atom's shortest bond.", "r²SCAN puts the magnetic metals Cr, Fe and Co too low in energy beside many of their compounds, so one that has been made can seem unstable, most of all where that element is among its competing phases.", "Plain r²SCAN's moments in the antiferromagnetic metals that we tested were about right where the measured ones are large, but 1 to 2 μB too high where those are about 2 μB or less. Plain r²SCAN also gives moments, small or large, to many metals that have no magnetic order."], "caution": "Some of these results are doubtful; see the notes after them.", "structure": {"cell": {"a": 4.484, "c": 7.103}, "sites": [["Ti", "1a", 0, 0, 0], ["Co", "1b", 0, 0, 0.5], ["In", "1c", 0.5, 0.5, 0], ["In", "4i", 0, 0.5, 0.2939]], "relaxed_in": "r²SCAN", "starting_structure": "a calculated one from the Alexandria database"}, "values": {"magnetic_order": "antiferromagnetic", "kind_of_order_is_decided_in_this_method": true, "net_moment_μB_per_formula_unit": 0.0, "site_moments_μB": {"Ti": [1.12, -1.12], "Co": [1.04, -1.04]}, "list_of_orders": [{"order": "the ground state's order (spins opposed in all of the Co–Ti pairs at 3.57 Å and all of the Ti–Ti pairs at 4.44 Å)", "energy_meV_per_magnetic_atom": -19.6}, {"order": "spins opposed in all of the Co–Ti pairs at 3.57 Å and half of the Ti–Ti pairs at 4.44 Å (0.6 μB on Ti and 0.2 μB on Co)", "energy_meV_per_magnetic_atom": -2.3}, {"order": "spins opposed in all of the Ti–Ti pairs at 4.44 Å (0.5 μB on Ti and no moment on Co)", "energy_meV_per_magnetic_atom": -0.8}, {"order": "no moments", "energy_meV_per_magnetic_atom": 0}]}, "ground_state": {"method": "r²SCAN", "program": "dft", "energy_above_hull_meV_per_atom": 91}, "notes_on_the_results": {"notes": ["By their coarse meshes of k-points, the list's energies can be several meV off.", "Spins are opposed in all of the Co–Ti pairs at 3.55 Å and in all of the Co–Co pairs at 4.48 Å. The spins form alternating (112) layers, 2.4 Å apart. Only some starts reach its moments, and DFT often gives such a metal moments that the real one lacks, so this one's may not be real.", "This is the lowest state found from eight collinear starts. The list's distances and energies, per Ti or Co atom, are from rougher runs with fewer k-points, on the structure relaxed from parallel spins. With the two compared states relaxed and with the full k-points, this state lies 21 meV per Ti or Co atom below the state without moments."]}}